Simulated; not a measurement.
{"formula": "ScBO3", "space_group": "R-3c", "property": "relaxed structure and formation energy", "method": {"name": "r²SCAN", "program": "dft", "known_error": "On oxides and halides in our tests, it missed measured formation enthalpies by 0.07 eV per atom and volumes by 1% on average. Its competing phases and elements may have used one too. Put on one zero, their energies agreed within 0.13 meV per atom in nine of ten, but about one magnetic run in fifty ended in another state."}, "notes": ["A learned potential took the relaxation's first steps, and DFT finished it. No distortion of lower symmetry was looked for, except any that an order of spins or orbitals brings, so the crystal may be unstable against one.", "The hull is built from a list of measured and predicted phases of these elements, in the same method. Most of those were relaxed by a learned potential and then loosely by DFT, which in a few left the potential's cell as it was.", "In our tests the cohesive energies of 22 transition metals missed by 0.4 eV per atom on average, and a compound carries its elements' errors in proportion.", "The formation energy is relative to hcp Sc (ferromagnetic in r²SCAN, unlike the real metal; the moments lower that metal by about 40 meV per Sc atom), α-rhombohedral B and O₂ molecules.", "Our list of phases has no other structure of this formula, so none was compared.", "The gap in r²SCAN is typically 20 to 30% too narrow, by our tests."], "values": {"formation_energy_eV_per_atom": -3.273, "energy_above_hull_meV_per_atom": 0, "cohesive_energy_eV_per_atom": 7.02, "band_gap_eV": 4.81, "gap_is_direct": true, "least_direct_gap_eV": 4.81, "density_g_per_cm3": 3.44, "volume_Å3_per_atom": 10.02, "magnetic_order": "none", "dimensions_of_bonding": 3, "is_polar": false, "nearest_neighbours_Å": {"B–O": 1.38, "Sc–O": 2.13}, "neighbours": {"Sc": "6 O at 2.13 Å [ScO₆ octahedron]", "B": "3 O at 1.38 Å", "O": "1 B at 1.38 Å and 2 Sc at 2.13 Å"}, "shortest_distances_of_other_pairs_Å": {"Sc–Sc": 3.75}, "lowest_mixture_of_other_formulas": [{"formula": "Sc3B5O12", "space_group": "Pmna", "share_of_atoms": 0.8, "formation_energy_eV_per_atom": -3.104, "structure_is_from": "the Materials Project"}, {"formula": "Sc2O3", "space_group": "Ia-3", "share_of_atoms": 0.2, "formation_energy_eV_per_atom": -3.857, "structure_is_from": "the Materials Project"}], "energy_above_that_mixture_meV_per_atom": -18}, "measured": ["Measured at an unlisted temperature: a = 4.748 Å and c = 15.262 Å (Acta Crystallographica C 44, 1505, 1988; COD 2018876). The relaxed volume is 0.9% larger. In the measured cell, the relaxed fractional coordinates put every atom within 0.01 Å of its measured place.", "The measured bulk modulus is 166 GPa, at room temperature, by x-ray diffraction under pressure, on a powder (Santamaría-Pérez et al., Journal of Physical Chemistry C, 2014).", "The measured melting point is 1883 K (quoted by Zagumennyi et al., 2026).", "Measured: density 3.47 g/cm³ (calcite, X-ray).", "Measured: density 3.45 g/cm³ (calcite type).", "Measured: volume 9.93 Å³/atom (diffraction)."], "structure": {"cell": {"a": 4.763, "c": 15.302}, "sites": [["Sc", "6b", 0, 0, 0], ["B", "6a", 0, 0, 0.25], ["O", "18e", 0.2893, 0, 0.25]], "relaxed_in": "r²SCAN", "before_relaxation": {"source": "a measured one from the Crystallography Open Database", "space_group": "R-3c", "cell": {"a": 4.748, "c": 15.262}, "sites": [["Sc", "6b", 0, 0, 0], ["B", "6a", 0, 0, 0.25], ["O", "18e", 0.2896, 0, 0.25]]}}, "notes_on_the_results": {"notes": ["Through its 6 O, Sc shares corners with 6 Sc (Sc–O–Sc 124°) and 6 B. Through its 3 O, B shares corners with 6 Sc.", "The relaxed crystal is itself among the listed phases, one from the Materials Project, and the Materials Project or the COD lists a sample in its space group.", "No moments survive from a start with parallel spins.", "The band gap is direct, at the zone-boundary point k = (0, 0.5, 1). Here k is in the reciprocal axes of the conventional cell."]}, "run_times": {"relaxation_and_ground_state": ["r²SCAN single point, 2 runs (10 atoms): 4 s (432 k-points) and 6 s (108 k-points, spin-polarised) on 4 vCPUs.", "r²SCAN relaxation (10 atoms, 108 k-points, 5 steps): 4 s on 4 vCPUs (AMD EPYC 9R45).", "r²SCAN single point with band energies, 3 runs (10 atoms, 108 k-points): from 4 s (bands at 19 k-points) to 15 s (bands at 30 k-points) on 4 vCPUs, summing to 25 s.", "Together these used 2.6 vCPU-minutes."]}}